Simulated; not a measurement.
{"formula": "Ba2CaGa2P4", "space_group": "C2/m", "property": "infrared spectrum", "method": {"name": "r²SCAN+rVV10, from the harmonic vibrations at Γ and the Born charges, with the response to a field in r²SCAN", "program": "dft", "known_error": "In our tests of r²SCAN on 200 measured infrared and Raman lines of 41 crystals, half of the frequencies were within 1.6% and nine in ten within 7%, soft ones worst, but no intensity was compared with a measurement."}, "notes": ["By symmetry, the optical modes are 8Ag + 4Bg, seen in Raman spectra alone; and 4Au + 8Bu, seen in infrared spectra alone.", "Only a few kinds of bond are examined in naming a mode's motion, so it may also stretch others.", "The lines are at their harmonic, transverse frequencies. Stability away from Γ wasn't calculated. Intensities are areas, averaged over directions and for a mole of the formula as it's written. A relative one has the largest as 100, and is null where symmetry forbids the line. Brackets give the direction of the field that is absorbed. Only the main shares of the kinetic energy are given."], "caution": "The crystal's structure or ground state is in some doubt; see the notes after the results.", "structure": {"cell": {"a": 15.546, "b": 4.024, "c": 7.554, "beta": 109.68}, "sites": [["Ba", "4i", 0.1253, 0, 0.549], ["Ca", "2a", 0, 0, 0], ["Ga", "4i", 0.3331, 0, 0.0229], ["P", "4i", 0.2109, 0, 0.1758], ["P", "4i", 0.4757, 0, 0.2511]], "relaxed_in": "r²SCAN+rVV10", "starting_structure": "a calculated one from the Alexandria database"}, "values": {"infrared_active_lines": 12, "strongest_line_cm-1": 234, "its_intensity_km_per_mol": 1548, "total_intensity_km_per_mol": 5048, "highest_polar_longitudinal_frequency_cm-1": 379, "lines": [{"frequency_cm-1": 58, "symmetry": "Bg", "relative_intensity": null, "raman_active": true, "kinetic_energy": "Ba 99%"}, {"frequency_cm-1": 75, "symmetry": "Bu (⊥ b)", "relative_intensity": 0, "raman_active": false, "kinetic_energy": "Ba 41%, Ga 36%"}, {"frequency_cm-1": 76, "symmetry": "Ag", "relative_intensity": null, "raman_active": true, "kinetic_energy": "Ba 96%"}, {"frequency_cm-1": 83, "symmetry": "Au (∥ b)", "relative_intensity": 4, "raman_active": false, "kinetic_energy": "Ba 48%, Ga 37%"}, {"frequency_cm-1": 98, "symmetry": "Ag", "relative_intensity": null, "raman_active": true, "kinetic_energy": "Ba 86%"}, {"frequency_cm-1": 109, "symmetry": "Bu (⊥ b)", "relative_intensity": 19, "raman_active": false, "kinetic_energy": "Ba 39%, Ga 31%, P 27%"}, {"frequency_cm-1": 114, "symmetry": "Bg", "relative_intensity": null, "raman_active": true, "kinetic_energy": "Ga 73%, P 27%"}, {"frequency_cm-1": 121, "symmetry": "Ag", "relative_intensity": null, "raman_active": true, "kinetic_energy": "Ga 82%"}, {"frequency_cm-1": 139, "symmetry": "Au (∥ b)", "relative_intensity": 3, "raman_active": false, "kinetic_energy": "Ca 47%, P 38%"}, {"frequency_cm-1": 141, "symmetry": "Ag", "relative_intensity": null, "raman_active": true, "kinetic_energy": "Ga 61%, P 33%"}, {"frequency_cm-1": 151, "symmetry": "Bu (⊥ b)", "relative_intensity": 22, "raman_active": false, "kinetic_energy": "Ca 55%, P 25%, Ba 17%"}, {"frequency_cm-1": 173, "symmetry": "Bu (⊥ b)", "relative_intensity": 16, "raman_active": false, "kinetic_energy": "Ca 53%, P 39%"}, {"frequency_cm-1": 210, "symmetry": "Bg", "relative_intensity": null, "raman_active": true, "kinetic_energy": "P 94%"}, {"frequency_cm-1": 213, "symmetry": "Ag", "relative_intensity": null, "raman_active": true, "kinetic_energy": "P 89%"}, {"frequency_cm-1": 221, "symmetry": "Bu (⊥ b)", "relative_intensity": 65, "raman_active": false, "kinetic_energy": "P 60%, Ga 30%", "motion": "stretches Ga–P"}, {"frequency_cm-1": 234, "symmetry": "Au (∥ b)", "relative_intensity": 100, "raman_active": false, "kinetic_energy": "P 71%, Ga 25%", "motion": "stretches Ga–P"}, {"frequency_cm-1": 238, "symmetry": "Bg", "relative_intensity": null, "raman_active": true, "kinetic_energy": "P 78%, Ga 22%", "motion": "stretches Ga–P"}, {"frequency_cm-1": 247, "symmetry": "Au (∥ b)", "relative_intensity": 15, "raman_active": false, "kinetic_energy": "P 58%, Ca 40%"}, {"frequency_cm-1": 253, "symmetry": "Bu (⊥ b)", "relative_intensity": 9, "raman_active": false, "kinetic_energy": "Ca 47%, P 46%"}, {"frequency_cm-1": 257, "symmetry": "Ag", "relative_intensity": null, "raman_active": true, "kinetic_energy": "P 98%"}, {"frequency_cm-1": 285, "symmetry": "Ag", "relative_intensity": null, "raman_active": true, "kinetic_energy": "P 86%", "motion": "stretches Ga–P"}, {"frequency_cm-1": 297, "symmetry": "Bu (⊥ b)", "relative_intensity": 17, "raman_active": false, "kinetic_energy": "P 76%, Ga 17%", "motion": "stretches Ga–P"}, {"frequency_cm-1": 341, "symmetry": "Bu (⊥ b)", "relative_intensity": 56, "raman_active": false, "kinetic_energy": "P 74%, Ga 24%", "motion": "stretches Ga–P"}, {"frequency_cm-1": 355, "symmetry": "Ag", "relative_intensity": null, "raman_active": true, "kinetic_energy": "P 75%, Ga 25%", "motion": "stretches Ga–P"}]}, "ground_state": {"method": "r²SCAN+rVV10", "program": "dft", "energy_above_hull_meV_per_atom": 0, "magnetic_order": "none"}, "notes_on_the_results": {"notes": ["The Born charges, as means over directions and each element's atoms, are 2.85 for Ba, 2.28 for Ca, 2.24 for Ga and −3.12 for P. A line's dipole needn't follow from the mean Born charges, since their principal values run from 2.29 to 3.49 for Ba, from 1.27 to 3.33 for Ca, from 0.99 to 2.92 for Ga and from −3.78 to −2.42 for P.", "The remaining notes are on the crystal's structure and ground state.", "In r²SCAN+rVV10, a gap as narrow as this crystal's is often half the real one, or less."]}, "run_times": {"this_property": ["r²SCAN+rVV10 finite-difference Γ-point phonons with their ground state (9 atoms, 200 k-points): 89 s on 16 vCPUs (AMD EPYC).", "r²SCAN DFPT permittivity and Born charges with their ground state (9 atoms, 200 k-points, further k-points of its own for the field's response): 2.0 min on 16 vCPUs (AMD EPYC).", "Together these used 55 vCPU-minutes."]}}